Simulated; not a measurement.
{"material": "AlN with Ca on 8.33% of the cation sites and Si on 8.33% of the cation sites, as a (0001) film at +2% biaxial strain", "series": ["AlN with 4 X on cation sites and 4 Si on cation sites, in a cell of 48 formula units, as a film at +2% strain: the element X changes", "AlN with 4 Ca on cation sites and 4 X on cation sites, in a cell of 48 formula units, as a film at +2% strain: the element X changes", "AlN with 4 Ca on cation sites and 4 Si on cation sites, in a cell of 48 formula units, as a film: the strain changes", "AlN with n Ca on cation sites and n Si on cation sites, in a cell of 48 formula units, as a film at +2% strain: the number n changes"], "method": "Plane-wave PAW DFT in our DFT code, with static nuclei, in a neutral periodic cell of 48 formula units, Al40Ca4Si4N48. Structures were searched with the learned potential PET-MAD, which also proposed the steps, and relaxed on r²SCAN+rVV10's forces at the k-point (¼, ¼, ¼). Values in r²SCAN, PBEsol and LDA are each relaxed again in that functional, on its own lattice, and HSE06's are single points on the r²SCAN+rVV10 structures. Energies, gaps and charges are taken on four k-points that include Γ, after a search for lower electronic states, which also tries spin in the main method, and in the others if the gap is narrow. A gap is between the last filled and the first empty level there, a defect's included. The smooth cutoff is centred at 570 eV, or 510 eV in HSE06. The film is a bulk cell with no surfaces, whose plane is held at this strain from the same composition's stress-free wurtzite phase (positive is tensile). Its height is free. The cations are in one fixed quasi-random arrangement. Coordinations are Hoppe's effective ones, with their weighted bond lengths. The layered structure is the wurtzite's own cell, relaxed with each column's mean buckling held at zero, so it needn't be a minimum. Two cells' levels are lined up by the mean electrostatic potential at their N atoms. There is no vibrational, surface or interface energy.", "known_errors": ["The checks against measurements give mean differences, for r²SCAN+rVV10 unless another method is named. Our marks were set beforehand. A value's is in brackets, and changes between compositions or stresses have to be within 50% of their size, with 80% going the right way.", "The lattice constant a, against AlScN and GaScN films: 0.8% off on 13 values (mark 1%); the changes are 31% off; 9 of 9 go the right way. This met our marks.", "The ratio c/a, against AlScN, AlBN, GaScN and ZnMgO films: 0.9% off on 20 values (mark 1.5%); the changes are 33% off; 12 of 12 go the right way. This met our marks.", "The HSE06 gap, against AlScN, AlBN, AlYN and ZnMgO films: 12% off on 13 values (mark 10%); the changes are 39% off; 7 of 8 go the right way. This missed our marks.", "The dopant's share past which rock salt is lower than wurtzite, against where it first appears in films: 33% off on 4 values (mark 25%). This missed our marks. It's 49% against 35 to 40% in AlScN, 37% against 58% in ZnMgO, and 19% against 30% in AlCrN.", "Other dopants weren't checked, nor the effects of vacancies or strain.", "VASP's r²SCAN+rVV10 differs by 1% on 7 energies (of 339 meV per formula unit on average).", "In undoped crystals, on 33 energies (of 350 meV per formula unit on average), the differences from the RPA are 3% for r²SCAN+rVV10, 5% for r²SCAN, 9% for PBEsol, 6% for LDA and 4% for HSE06.", "A doped cell's stress-free phases are searched twice, the second time harder. So a lower form may remain.", "Another quasi-random arrangement of the dopants changed 36 energies between phases by 5% on average, and 27 meV per formula unit at most."], "energy_over_the_wurtzite_phase_meV_per_formula_unit": {"layered hexagonal (held flat)": {"r²SCAN+rVV10": 320.8, "r²SCAN": 328.6, "PBEsol": 276.8, "LDA": 277.2, "HSE06": 318.9, "methods_agree_on_the_sign": "yes"}}, "lowest_of_these": {"r²SCAN+rVV10": "wurtzite", "r²SCAN": "wurtzite", "PBEsol": "wurtzite", "LDA": "wurtzite", "HSE06": "wurtzite"}, "changes": {"from": "AlN with Ca on 8.33% of the cation sites and Si on 8.33% of the cation sites, as a (0001) film at 0% biaxial strain", "the layered hexagonal (held flat) phase's energy over the wurtzite phase's, in meV per formula unit": {"r²SCAN+rVV10": -146.7, "r²SCAN": -143.8, "PBEsol": -142.8, "LDA": -149.1, "HSE06": -145.2, "methods_agree_on_the_sign": "yes"}, "the wurtzite phase's gap, in eV": {"r²SCAN+rVV10": -0.18, "r²SCAN": -0.18, "PBEsol": -0.16, "LDA": -0.17, "HSE06": -0.19, "methods_agree_on_the_sign": "yes"}, "the wurtzite phase's last filled and first empty levels, in eV": {"HSE06": [0.0, -0.18]}}, "phases": {"wurtzite": {"search": "PET-MAD relaxed 17 starts, of which 17 kept this phase, and r²SCAN+rVV10 refined 1.", "r²SCAN+rVV10": {"a_A": 3.204, "c_A": 4.964, "c_over_a": 1.55, "mean_u": 0.3877, "least_and_most_buckling_of_a_column_A": [0.31, 0.69], "volume_per_cation_site_A3": 22.06, "by_element": {"Al": {"coordination": 3.9, "bond_A": 1.909, "bader_charge_e": 2.49}, "Ca": {"coordination": 4.0, "bond_A": 2.243, "bader_charge_e": 1.43}, "Si": {"coordination": 3.9, "bond_A": 1.798, "bader_charge_e": 3.11}, "N": {"coordination": 3.7, "bond_A": 1.9, "bader_charge_e": -2.46}}, "mean_stress_in_the_plane_GPa": 7.6}, "r²SCAN": {"a_A": 3.208, "c_A": 4.972}, "PBEsol": {"a_A": 3.212, "c_A": 4.965}, "LDA": {"a_A": 3.186, "c_A": 4.924}, "gap_eV": {"r²SCAN+rVV10": 3.42, "r²SCAN": 3.42, "PBEsol": 2.8, "LDA": 3.02, "HSE06": 4.2}}, "layered hexagonal (held flat)": {"r²SCAN+rVV10": {"a_A": 3.204, "c_A": 4.359, "c_over_a": 1.361, "mean_u": 0.5, "least_and_most_buckling_of_a_column_A": [0.0, 0.0], "volume_per_cation_site_A3": 19.37, "by_element": {"Al": {"coordination": 3.8, "bond_A": 1.873, "bader_charge_e": 2.52}, "Ca": {"coordination": 4.6, "bond_A": 2.151, "bader_charge_e": 1.35}, "Si": {"coordination": 4.1, "bond_A": 1.805, "bader_charge_e": 3.16}, "N": {"coordination": 3.7, "bond_A": 1.872, "bader_charge_e": -2.48}}, "mean_stress_in_the_plane_GPa": -20.4}, "r²SCAN": {"a_A": 3.208, "c_A": 4.37}, "PBEsol": {"a_A": 3.212, "c_A": 4.355}, "LDA": {"a_A": 3.186, "c_A": 4.31}, "gap_eV": {"r²SCAN+rVV10": 3.52, "r²SCAN": 3.52, "PBEsol": 2.9, "LDA": 3.1, "HSE06": 4.23}, "last_filled_and_first_empty_levels'_shifts_from_the_wurtzite_phase_eV": {"HSE06": [0.74, 0.77]}}}, "r²SCAN+rVV10_structure_of_the_wurtzite_phase": {"cell_A": [[9.611, 0.0, 0.0], [0.0, 11.097, 0.0], [0.0, 0.0, 9.928]], "fractional_positions": {"Al": "0.0005 0.9975 0.0005; 0.1652 0.2490 0.9968; 0.0004 0.1681 0.2484; 0.1614 0.4130 0.2509; 0.9983 0.9994 0.5003; 0.1660 0.2533 0.5015; 0.9966 0.1675 0.7497; 0.1635 0.4120 0.7462; 0.0018 0.4990 0.9963; 0.1689 0.7477 0.0044; 0.9973 0.6628 0.2522; 0.1637 0.9170 0.2479; 0.0001 0.5021 0.5032; 0.1502 0.7526 0.4996; 0.9978 0.6683 0.7517; 0.1589 0.9178 0.7578; 0.3318 0.9947 0.9949; 0.5001 0.2554 0.0086; 0.3310 0.1703 0.2461; 0.4983 0.4173 0.2373; 0.4947 0.2507 0.4952; 0.3331 0.1591 0.7549; 0.3277 0.5022 0.0120; 0.4972 0.7408 0.0029; 0.5067 0.9210 0.2507; 0.5139 0.7508 0.4969; 0.5007 0.9126 0.7557; 0.8313 0.2602 0.9944; 0.6656 0.1677 0.2562; 0.6695 0.9980 0.5041; 0.8342 0.2485 0.4993; 0.6652 0.1699 0.7429; 0.8372 0.4207 0.7477; 0.6717 0.5035 0.0041; 0.8365 0.7472 0.9971; 0.8308 0.9210 0.2569; 0.6688 0.5017 0.4973; 0.8361 0.7515 0.5024; 0.6763 0.6700 0.7476; 0.8415 0.9138 0.7485", "Ca": "0.3328 0.0025 0.4975; 0.5045 0.4095 0.7574; 0.3328 0.6702 0.7419; 0.6703 0.0064 0.9825", "Si": "0.3314 0.6605 0.2555; 0.3283 0.4936 0.4955; 0.8373 0.4173 0.2533; 0.6719 0.6645 0.2551", "N": "0.9958 0.0017 0.1924; 0.1626 0.2524 0.1879; 0.9999 0.1690 0.4401; 0.1666 0.4231 0.4393; 0.9998 0.0059 0.6921; 0.1638 0.2460 0.6951; 0.9950 0.1678 0.9444; 0.1684 0.4164 0.9430; 0.9901 0.4941 0.1948; 0.1758 0.7400 0.2016; 0.9937 0.6614 0.4399; 0.1409 0.9051 0.4304; 0.0022 0.5000 0.6933; 0.1390 0.7635 0.6851; 0.0036 0.6625 0.9493; 0.1635 0.9132 0.9542; 0.3341 0.9986 0.1972; 0.5024 0.2495 0.1990; 0.3274 0.1953 0.4287; 0.4934 0.4268 0.4390; 0.3290 0.9931 0.7249; 0.4942 0.2222 0.6780; 0.3351 0.1693 0.9500; 0.4985 0.4259 0.9929; 0.3236 0.5070 0.2061; 0.5032 0.7288 0.2033; 0.3324 0.6564 0.4383; 0.5240 0.9043 0.4339; 0.3130 0.4840 0.6632; 0.5296 0.7589 0.6802; 0.3305 0.6617 0.9685; 0.4809 0.8966 0.9460; 0.6708 0.0048 0.2092; 0.8314 0.2655 0.1943; 0.6681 0.1696 0.4458; 0.8355 0.4158 0.4309; 0.6721 0.0001 0.7034; 0.8349 0.2555 0.6888; 0.6634 0.2041 0.9292; 0.8359 0.4242 0.9414; 0.6843 0.5064 0.2029; 0.8225 0.7450 0.1963; 0.6738 0.6635 0.4300; 0.8344 0.9161 0.4481; 0.6912 0.5121 0.6806; 0.8374 0.7497 0.6914; 0.6683 0.6651 0.9441; 0.8602 0.9007 0.9351"}}, "run_times": ["one phase's search with PET-MAD, and its r²SCAN+rVV10 relaxations in our DFT code, 2 runs (96 atoms): 128 to 129 s each on 8 vCPUs (AMD EPYC).", "one phase's r²SCAN+rVV10 relaxations in our DFT code as a clamped film, with starts and steps from PET-MAD (96 atoms): 118 s on 8 vCPUs (AMD EPYC).", "one route's r²SCAN+rVV10 relaxations and elastic bands in our DFT code, with starts and steps from PET-MAD (96 atoms): 2,961 s on 8 vCPUs (Intel Xeon).", "r²SCAN+rVV10 single points in our DFT code, with a search for lower electronic states and Bader charges (96 atoms): 251 s on 8 vCPUs (AMD EPYC 9755).", "the phases, bands and saddle relaxed again in r²SCAN, in our DFT code, with steps from PET-MAD (96 atoms): 531 s on 8 vCPUs (AMD EPYC).", "r²SCAN single points in our DFT code, with a search for lower electronic states (96 atoms): 68 s on 8 vCPUs (Intel Xeon).", "the phases, bands and saddle relaxed again in PBEsol, in our DFT code, with steps from PET-MAD (96 atoms): 444 s on 8 vCPUs (AMD EPYC).", "PBEsol single points in our DFT code, with a search for lower electronic states (96 atoms): 40 s on 8 vCPUs (AMD EPYC).", "the phases, bands and saddle relaxed again in LDA, in our DFT code, with steps from PET-MAD (96 atoms): 280 s on 8 vCPUs (Intel Xeon).", "LDA single points in our DFT code, with a search for lower electronic states (96 atoms): 36 s on 8 vCPUs (AMD EPYC 9755).", "HSE06 single points in our DFT code, with a search for lower electronic states (96 atoms): 22 s on one H100."]}